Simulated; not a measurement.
{"formula": "ZnGa2Se3S", "space_group": "P1", "property": "infrared spectrum", "method": {"name": "r²SCAN, from the harmonic vibrations at Γ and the Born charges", "program": "dft", "known_error": "In our tests of r²SCAN on 200 measured infrared and Raman lines of 41 crystals, half of the frequencies were within 1.6% and nine in ten within 7%, soft ones worst, but no intensity was compared with a measurement."}, "notes": ["By symmetry, the optical modes are 18A, seen in both Raman and infrared spectra.", "Only a few kinds of bond are examined in naming a mode's motion, so it may also stretch others.", "The lines are at their harmonic, transverse frequencies. Stability away from Γ wasn't calculated. Intensities are areas, averaged over directions and for a mole of the formula as it's written. A relative one has the largest as 100. Only the main shares of the kinetic energy are given.", "The remaining notes are on the crystal's structure and ground state.", "The gap in r²SCAN is typically 20 to 30% too narrow, by our tests."], "structure": {"cell": {"a": 5.497, "b": 5.516, "c": 6.636, "alpha": 114.56, "beta": 113.7, "gamma": 90.62}, "sites": [["Zn", "1a", 0, 0, 0], ["Ga", "1a", 0.5117, 0.5116, 0.0023], ["Ga", "1a", 0.7547, 0.2665, 0.51], ["Se", "1a", 0.1374, 0.1189, 0.7362], ["Se", "1a", 0.3802, 0.8766, 0.2702], ["Se", "1a", 0.8995, 0.4077, 0.2699], ["S", "1a", 0.6274, 0.6269, 0.7513]], "relaxed_in": "r²SCAN", "starting_structure": "a calculated one from the Open Quantum Materials Database"}, "values": {"infrared_active_lines": 18, "strongest_line_cm-1": 335, "its_intensity_km_per_mol": 323, "total_intensity_km_per_mol": 1614, "highest_polar_longitudinal_frequency_cm-1": 361, "lines": [{"frequency_cm-1": 85, "symmetry": "A", "relative_intensity": 2, "raman_active": true, "kinetic_energy": "Se 52%, Zn 28%, Ga 17%"}, {"frequency_cm-1": 90, "symmetry": "A", "relative_intensity": 3, "raman_active": true, "kinetic_energy": "Se 46%, Zn 26%, Ga 22%"}, {"frequency_cm-1": 97, "symmetry": "A", "relative_intensity": 0, "raman_active": true, "kinetic_energy": "Zn 42%, Ga 29%, Se 25%"}, {"frequency_cm-1": 109, "symmetry": "A", "relative_intensity": 0, "raman_active": true, "kinetic_energy": "Se 48%, Ga 41%"}, {"frequency_cm-1": 117, "symmetry": "A", "relative_intensity": 0, "raman_active": true, "kinetic_energy": "Ga 46%, Se 32%"}, {"frequency_cm-1": 134, "symmetry": "A", "relative_intensity": 15, "raman_active": true, "kinetic_energy": "Se 66%, Ga 30%"}, {"frequency_cm-1": 166, "symmetry": "A", "relative_intensity": 8, "raman_active": true, "kinetic_energy": "Se 44%, S 31%, Ga 17%"}, {"frequency_cm-1": 194, "symmetry": "A", "relative_intensity": 31, "raman_active": true, "kinetic_energy": "Se 50%, Zn 44%"}, {"frequency_cm-1": 197, "symmetry": "A", "relative_intensity": 18, "raman_active": true, "kinetic_energy": "Se 72%, Zn 19%"}, {"frequency_cm-1": 210, "symmetry": "A", "relative_intensity": 17, "raman_active": true, "kinetic_energy": "Se 50%, Zn 40%"}, {"frequency_cm-1": 219, "symmetry": "A", "relative_intensity": 21, "raman_active": true, "kinetic_energy": "Se 79%"}, {"frequency_cm-1": 234, "symmetry": "A", "relative_intensity": 63, "raman_active": true, "kinetic_energy": "Se 51%, Ga 47%"}, {"frequency_cm-1": 238, "symmetry": "A", "relative_intensity": 66, "raman_active": true, "kinetic_energy": "Ga 53%, Se 47%"}, {"frequency_cm-1": 250, "symmetry": "A", "relative_intensity": 36, "raman_active": true, "kinetic_energy": "Ga 55%, Se 39%"}, {"frequency_cm-1": 253, "symmetry": "A", "relative_intensity": 28, "raman_active": true, "kinetic_energy": "Ga 59%, Se 39%"}, {"frequency_cm-1": 256, "symmetry": "A", "relative_intensity": 29, "raman_active": true, "kinetic_energy": "S 43%, Ga 32%, Zn 20%"}, {"frequency_cm-1": 321, "symmetry": "A", "relative_intensity": 61, "raman_active": true, "kinetic_energy": "S 76%, Ga 20%", "motion": "stretches Ga–S and Zn–S"}, {"frequency_cm-1": 335, "symmetry": "A", "relative_intensity": 100, "raman_active": true, "kinetic_energy": "S 82%, Ga 17%", "motion": "stretches Ga–S"}]}, "ground_state": {"method": "r²SCAN", "program": "dft", "energy_above_hull_meV_per_atom": 4, "magnetic_order": "none"}, "notes_on_the_results": {"notes": ["The Born charges, as means over directions and each element's atoms, are 2.07 for Zn, 2.64 for Ga, −1.75 for Se and −2.10 for S. A line's dipole needn't follow from the mean Born charges, since their principal values run from −2.34 to −0.88 for Se and from −2.72 to −1.26 for S."]}, "run_times": {"this_property": ["r²SCAN DFPT Γ-point phonons, permittivity and Born charges with their ground state (7 atoms, 100 k-points, further k-points of its own for the field's response): 63 s on 16 vCPUs (AMD EPYC)."]}}